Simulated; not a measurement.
{"formula": "Y2UN3", "space_group": "Immm", "property": "band gap", "method": {"name": "HSE06, without phonons or spin–orbit coupling", "program": "dft", "known_error": "In our tests HSE06 left no gap in two magnets that are measured to have one of about 1 eV or more."}, "notes": ["The calculation keeps the crystal's symmetry, so it could miss a gap that needs orbitals or charges to order, or atoms to pair.", "The remaining notes are on the crystal's structure and ground state.", "A partly filled 5f shell has several states in r²SCAN, and a calculation can end in one that is up to 0.1 eV per atom above the lowest, with another gap and another ranking of the magnetic orders. In our tests, r²SCAN's volumes for metals with moments on uranium ran from 4% too small to 7% too large. In our tests against measurement, r²SCAN bound U₂N₃ too strongly, by 0.12 to 0.15 eV per atom, though it had UN's formation energy right.", "DFT can miss strong correlation in the 5f bands of uranium, so the real states at the Fermi level may be quite different.", "r²SCAN can give a metal moments that are too large, or that the real one lacks, and can choose the wrong order."], "caution": "Some of these results are doubtful; see the notes after them.", "structure": {"cell": {"a": 3.46, "b": 4.89, "c": 10.4}, "sites": [["Y", "4i", 0, 0, 0.3321], ["U", "2a", 0, 0, 0], ["N", "2d", 0.5, 0, 0.5], ["N", "4j", 0.5, 0, 0.1587]], "relaxed_in": "r²SCAN", "starting_structure": "a calculated one, made by putting other elements into a structure from the Materials Project or the Crystallography Open Database and relaxing it with the learned potential PET-OMat"}, "values": {"band_gap_eV": 0.0}, "ground_state": {"method": "r²SCAN", "program": "dft", "energy_above_hull_meV_per_atom": 13, "band_gap_eV": 0.0, "band_gap_with_spin_orbit_eV": 0.0, "magnetic_order": "antiferromagnetic"}, "notes_on_the_results": {"notes": ["HSE06's state is the lower of two that were found with the d or f orbitals filled differently, by 5 meV per atom.", "The remaining notes are on the crystal's structure and ground state.", "The ground state's moments on uranium are the spins alone, without the orbital moments that spin–orbit coupling brings. The real moments on uranium, and their order, may be quite different, and in many such metals they vanish."]}, "run_times": {"this_property": ["HSE06 single point with band energies, 3 runs (12 atoms, 96 k-points, bands at 9 k-points, spin-polarised): 4.0 to 7.4 min each on 16 vCPUs, summing to 16 min.", "PBEsol+U single point, 4 runs (12 atoms, 18 k-points, spin-polarised): 20 to 87 s each on 4 vCPUs (Intel Xeon), summing to 2.5 min.", "PBEsol+U search for the lowest filling of the orbitals (12 atoms, 18 k-points, spin-polarised, light settings): 20 s on 4 vCPUs (Intel Xeon).", "HSE06 single point with band energies, with its SCF unconverged, 2 runs (12 atoms, 96 k-points, bands at 9 k-points, spin-polarised): 50 s to 3.9 min each on 16 vCPUs.", "Together these used 5.6 vCPU-hours."]}}